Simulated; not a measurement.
{"series": "MoOCl4* → MoOCl3* + Cl* on tetragonal MoSi₂(112)", "what_changes": "the layer that covers the face", "about": "These values are gathered from the members' own records, and the series may have further members that aren't given here. A pair of members is compared in the methods that have both. The methods disagree on it if two put it in opposite orders, each by more than any stated margin, and it's otherwise too close to tell if one is within that margin. Signs are counted likewise. A percentage is null where the mean size is within the margin. Agreement between methods doesn't show that they're right.", "quantities": [{"quantity": "the top above the free molecule, in eV", "methods_and_checks": ["Plane-wave PAW DFT. rev-vdW-DF2 made the structures and vibrations, from starts that learned potentials proposed, and r²SCAN+rVV10, optB88-vdW and RPBE are single points on those structures. optB88-vdW is close kin to rev-vdW-DF2, so their agreement shows little. RPBE has no dispersion, so it binds large fragments too weakly, to the slab and to each other. A star marks what is adsorbed. Energies are electronic, with no zero-point energy unless they say so. PET-MAD ran with D3 dispersion. A covered cell keeps its whole layer, and no barrier to getting through that is counted. Against 15 barriers of small molecules on Ru, Rh, Ir and NiAl, derived from measurements (three are those of functionals that match molecular beams, one of them RPBE), the mean absolute error was 0.41 eV (46% of the mean size) in rev-vdW-DF2, 0.50 (55%) in r²SCAN+rVV10, 0.35 (39%) in optB88-vdW and 0.16 (18%) in RPBE. On average rev-vdW-DF2 put the 7 from the gas 0.56 eV (77%) too low, the 5 splittings on the surface 0.29 eV (31%) too low and the 3 recombinations 0.28 eV (22%) too high. In rev-vdW-DF2, 29 differences between them of over 0.2 eV (0.87 on average) were 58% off, and 86% had the right sign. So rev-vdW-DF2 missed our pass mark (0.2 eV and 25%, with differences under 50% off and 85% right in sign). RPBE met it. Trends between faces are barely tested. No measured case had a halogen, a precursor or a large ligand, or was on Mo or a silicide. That check is of clean faces. Among spectators only two values were checked, water's binding among O on Ru and CO's barrier to burning among O on Rh (with 0.44 of a layer, against the measured 0.5), and the mean absolute error was 0.18 eV (20% of the mean size) in rev-vdW-DF2, 0.33 (37%) in r²SCAN+rVV10, 0.18 (21%) in optB88-vdW and 0.27 (30%) in RPBE. These are too few for a pass."], "members": [{"member": "none", "rev-vdW-DF2": -2.72, "r²SCAN+rVV10": -3.1, "optB88-vdW": -2.79, "RPBE": -1.48}, {"member": "N(CH3)2*, 4 in the cell, or 3.2 a nm²", "note": "Its own record lists doubts.", "rev-vdW-DF2": -2.32, "r²SCAN+rVV10": -2.76, "optB88-vdW": -2.42, "RPBE": 0.32}, {"member": "I*, 7 in the cell, or 5.6 a nm²", "note": "Its own record lists doubts. ", "rev-vdW-DF2": -1.08, "r²SCAN+rVV10": -1.78, "optB88-vdW": -1.26, "RPBE": 0.84}, {"member": "CH3*, 8 in the cell, or 6.5 a nm²", "note": "Its own record lists doubts. ", "rev-vdW-DF2": -0.91, "r²SCAN+rVV10": -1.17, "optB88-vdW": -1.07, "RPBE": 2.33}, {"member": "Cl*, 8 in the cell, or 6.5 a nm²", "note": "Its own record lists doubts. ", "rev-vdW-DF2": -0.48, "r²SCAN+rVV10": -0.86, "optB88-vdW": -0.48, "RPBE": 2.56}, {"member": "H*, 9 in the cell, or 7.3 a nm²", "note": "Its own record lists doubts. ", "rev-vdW-DF2": -2.04, "r²SCAN+rVV10": -2.43, "optB88-vdW": -2.05, "RPBE": -0.36}, {"member": "O*, 15 in the cell, or 12.1 a nm²", "note": "Its own record lists doubts. ", "rev-vdW-DF2": -1.63, "r²SCAN+rVV10": -2.2, "optB88-vdW": -1.95, "RPBE": -0.58}, {"member": "Si*, 21 in the cell, or 16.9 a nm²", "note": "The saddle's mode hardly changes the reacting Mo–Cl distance, so it's mainly another motion, such as a turn, a slide or an approach to the slab. Its own record lists doubts. ", "rev-vdW-DF2": -2.39, "r²SCAN+rVV10": -2.77, "optB88-vdW": -2.67, "RPBE": -0.99}, {"member": "Mo*, 24 in the cell, or 19.4 a nm²", "note": "The Mo–Cl distance is already 3.22 Å in the minimum before this saddle, which is past what counts as a bond. Its own record lists doubts.", "r²SCAN+rVV10": -8.45, "optB88-vdW": -7.75, "RPBE": -5.93}]}]}